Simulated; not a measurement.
{"formula": "C4H4CuN3O3", "space_group": "Pnma", "property": "orbital make-up of the electronic states", "method": {"name": "r²SCAN+rVV10, with Löwdin's projections of the states", "program": "our DFT code", "known_error": "In our tests on 61 crystals, our DFT code and VASP agreed within 0.05 eV on a centre and 1 point on a share nine times in ten, but another choice of orbitals often changes a share by 10 to 60% of itself, and typically moves a centre by 0.1 eV, or by 0.3 for an early metal's d and 0.7 for a metal's p."}, "notes": ["Our DFT code projects the states on free atoms' orbitals, made orthogonal by Löwdin's method, and our own script averages over energy, so counts and shares are approximate.", "A shell's centre is the mean energy of the middle 80% of its filled states, over all its element's atoms, and its marks are the means around their 10% and 90% points. Its count includes its share of the bonds, so a formally empty shell has one too.", "What a shell has below the lowest energy that is counted, as in the 2s bands of N, O and F, is left out, so its count can be short.", "Energies are from the valence-band top, and states are counted down to −12 eV. A shell may have gaps between its marks, so its centre is a mean and needn't be a level. Weight in a distant band can pull a mark far out, and the centre too.", "The shares of the highest filled and the lowest empty state are means over any states that are degenerate with them. Those within 0.3 eV can differ, since a flatter band nearby can outweigh that state.", "The rest of the states lies in shells that aren't named, such as most elements' outer s, or in no orbital, as between the atoms. Most metals' empty p shells aren't projected on, so their neighbours' counts and shares take in part of that weight.", "The remaining notes are on the crystal's structure and ground state.", "r²SCAN+rVV10 puts Cu's and Ag's filled d levels too high, so such a compound's gap is typically 0.6 to 1.1 eV too narrow, and can close."], "structure": {"cell": {"a": 8.135, "b": 6.48, "c": 11.394}, "sites": [["Cu", "4c", 0.0748, 0.25, 0.1603], ["C", "8d", 0.0815, 0.1436, 0.8406], ["C", "8d", 0.1801, 0.6437, 0.0856], ["O", "4c", 0.118, 0.25, 0.3537], ["O", "4c", 0.3569, 0.25, 0.1812], ["O", "4c", 0.4447, 0.25, 0.0002], ["N", "4c", 0.4728, 0.25, 0.1068], ["N", "8d", 0.0523, 0.5341, 0.1276], ["H", "8d", 0.1889, 0.0567, 0.814], ["H", "8d", 0.215, 0.0597, 0.5524]], "relaxed_in": "r²SCAN+rVV10", "starting_structure": "a measured one from the Crystallography Open Database"}, "values": {"filled_shells": {"Cu 3d": {"electrons_per_atom": 9.6, "centre_eV": -1.03, "lower_mark_eV": -3.0, "upper_mark_eV": -0.3}, "C 2p": {"electrons_per_atom": 2.4, "centre_eV": -6.31, "lower_mark_eV": -9.6, "upper_mark_eV": -2.7}, "O 2p": {"electrons_per_atom": 4.5, "centre_eV": -4.76, "lower_mark_eV": -9.8, "upper_mark_eV": -2.0}, "N 2p": {"electrons_per_atom": 2.8, "centre_eV": -6.88, "lower_mark_eV": -9.6, "upper_mark_eV": -3.5}, "H 1s": {"electrons_per_atom": 0.6, "centre_eV": -7.18, "lower_mark_eV": -9.8, "upper_mark_eV": -4.9}}, "shares_within_0.3_eV_of_the_valence_band_top_percent": {"Cu 3d": 67, "O 2p": 12, "N 2p": 8, "C 2p": 3, "H 1s": 1, "the rest": 9}, "shares_within_0.3_eV_of_the_conduction_band_bottom_percent": {"N 2p": 49, "C 2p": 35, "Cu 3d": 9, "O 2p": 1, "the rest": 5}, "shares_of_the_highest_filled_state_percent": {"Cu 3d": 65, "O 2p": 16, "N 2p": 7, "C 2p": 2, "H 1s": 1, "the rest": 9}, "shares_of_the_lowest_empty_state_percent": {"N 2p": 48, "C 2p": 35, "Cu 3d": 8, "O 2p": 1, "the rest": 8}}, "ground_state": {"method": "r²SCAN+rVV10", "program": "our DFT code", "energy_above_hull_meV_per_atom": 481, "magnetic_order": "none"}, "notes_on_the_results": {"notes": ["The remaining notes are on the crystal's structure and ground state.", "Its volume ends 5% smaller than in the measured structure from which it began. The calculation leaves out thermal and zero-point expansion."]}, "run_times": {"this_property": ["Our DFT code, r²SCAN+rVV10 single point with density of states (60 atoms, 36 k-points, 315-point k-mesh for the density of states): 74 s on 16 vCPUs (AMD EPYC)."]}}